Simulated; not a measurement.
{"formula": "Co2InBr8", "space_group": "C2/m", "property": "altermagnetism and spin splitting", "method": {"name": "r²SCAN+U+rVV10 (U = 2.3 eV on Co)", "program": "dft", "known_error": "Its classing of a given order agreed with a second analysis for all 137 antiferromagnets in our tests, so it is as sure as the calculated order and structure."}, "notes": ["The remaining notes are on the crystal's structure and ground state.", "In our tests on five chlorides and bromides, the gap in r²SCAN with a U was up to 1.5 eV too narrow.", "r²SCAN+U+rVV10 can choose the wrong magnetic order, or give one to a crystal that really has none."], "caution": "The crystal's structure or ground state is in some doubt; see the notes after the results.", "values": {"is_altermagnet": false, "largest_spin_moment_within_a_sphere_μB": 2.6}, "structure": {"cell": {"a": 13.932, "b": 7.251, "c": 6.431, "beta": 92.6}, "sites": [["Co", "4i", 0.169, 0, 0.609], ["In", "2a", 0, 0, 0], ["Br", "4i", 0.1723, 0, 0.2376], ["Br", "4i", 0.3298, 0, 0.7265], ["Br", "8j", 0.0773, 0.2502, 0.756]], "relaxed_in": "r²SCAN+U+rVV10 (U = 2.3 eV on Co)", "starting_structure": "a calculated one from the Alexandria database"}, "ground_state": {"method": "r²SCAN+U+rVV10", "program": "dft", "energy_above_hull_meV_per_atom": 117, "magnetic_order": "antiferromagnetic"}, "notes_on_the_results": {"notes": ["In the calculated order, spins are opposed in half of the Co–Co pairs at 4.53 Å and in none at 4.85 Å. The real crystal's pattern can be another.", "It isn't an altermagnet, since a translation takes one spin's atoms to the other's, which makes the two spins' bands the same at every k-point. None of the orders that were searched is one.", "The remaining notes are on the crystal's structure and ground state.", "The crystal's relaxation moved far from the starting structure.", "In its magnetic order, a distortion strains the crystal by up to 0.7% and shifts atoms by up to 0.06 Å, which is averaged out in the structure that is given."]}}